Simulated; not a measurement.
{"formula": "RbUO3Cl", "space_group": "P2_1/m", "property": "surface energy and band edges", "of": {"face": "(1 0 0)", "termination": "Rb, with O at 0.12 Å beneath it as cut"}, "method": {"name": "r²SCAN on a slab, with HSE06 for the band edges that are marked so", "program": "dft", "known_error": "In our tests on ten faces, ionisation energies were on average 0.4 eV off in HSE06 and 0.8 in r²SCAN, and up to 1.1 and 1.7 too low (MgO), and seven faces' affinities 0.3 and 0.4 eV off on average, and up to 0.9 and 1.2; the surface energy is untested."}, "notes": ["The band edges are the crystal's own, and leave out the face's states in the gap.", "The cut breaks 11.2 Rb–O (3.04 Å) and 5.6 Rb–Cl (3.38 Å) bonds per nm², for the two new faces together.", "The slab is bare and stoichiometric. A learned potential (PET-OMat) chose its cut and starting positions, from which r²SCAN relaxed it, with its middle held. A reconstruction may have been missed.", "The remaining notes are on the crystal's structure and ground state.", "Where empty 5f levels set the gap, that in r²SCAN can be far narrower than a hybrid functional's, and we haven't tested it against measurement.", "With spin–orbit coupling a gap in r²SCAN is usually too narrow, so it needn't be nearer the real one than the gap without."], "values": {"surface_energy_J_per_m2": 0.21, "ionisation_energy_eV": 5.82, "electron_affinity_eV": 3.71, "ionisation_energy_hse06_eV": 6.65, "electron_affinity_hse06_eV": 2.84, "gap_at_face_eV": 1.93, "empty_surface_states_below_conduction_bottom_eV": 0.17, "tensile_surface_stress_averaged_over_directions_N_per_m": 0.2, "outer_atoms_move_out_from_slab_middle_A": {"Rb": -0.38}}, "structure": {"cell": {"a": 7.4, "b": 4.121, "c": 8.642, "beta": 104.7}, "sites": [["Rb", "2e", 0.1429, 0.25, 0.249], ["U", "2e", 0.3813, 0.25, 0.8252], ["O", "2e", 0.1594, 0.25, 0.8821], ["O", "2e", 0.5517, 0.25, 0.0845], ["O", "2e", 0.5918, 0.25, 0.7542], ["Cl", "2e", 0.78, 0.25, 0.4196]], "relaxed_in": "r²SCAN", "starting_structure": "a measured one from the Crystallography Open Database", "slab": {"atoms": 36, "thickness_A": 21.5, "surface_cell": {"a": 4.12, "b": 8.64, "gamma": 90.0}}}, "ground_state": {"method": "r²SCAN", "program": "dft", "energy_above_hull_meV_per_atom": 0, "magnetic_order": "none"}, "notes_on_the_results": {"notes": ["The band edges in HSE06 rest on its gap for the crystal, of 3.81 eV. Spin–orbit coupling, which is left out, may narrow this gap, as it does those of UO₃'s forms by 0.4 to 1.0 eV (Wei et al., 2025). Without it, HSE06's gaps for four of those are 0.3 to 1.3 eV wider than the measured ones. A uranyl group also absorbs light from about 2.5 eV (Skrodzki et al., 2018, Sci. Rep. 8, 11629), by an excitation within the group, which a band gap leaves out.", "The values leave out spin–orbit coupling, which takes the crystal's gap from 2.10 to 1.66 eV, and can move both band edges."]}, "run_times": {"this_property": ["The learned potential PET-OMat, first guess at the structure, which DFT may not use (12 atoms): 9 s on 4 vCPUs (AMD EPYC).", "The learned potential PET-OMat, screening and relaxations of candidate slabs, 3 runs (at most 128 atoms): from 1.7 min (1 face) to 6.8 min (14 faces) on 16 vCPUs (AMD EPYC), summing to 11 min.", "r²SCAN relaxation in a fixed cell, 6 runs (cell with vacuum): from 19 s (36 atoms, 8 k-points, 7 steps) to 56 s (60 atoms, 8 k-points, 7 steps) on 16 vCPUs (AMD EPYC), summing to 3.1 min.", "r²SCAN single point, 8 runs: from 10 s (12 atoms, 45 k-points) to 30 s (36 atoms, 3 k-points, cell with vacuum) on 4 vCPUs (AMD EPYC), summing to 2.6 min.", "r²SCAN single point, 4 runs (cell with vacuum): from 17 s (36 atoms, 15 k-points) to 33 s (60 atoms, 10 k-points) on 16 vCPUs (AMD EPYC), summing to 85 s.", "r²SCAN single point with band energies, 3 runs (cell with vacuum): from 17 s (36 atoms, 15 k-points, bands at 26 k-points) to 69 s (60 atoms, 10 k-points, bands at 21 k-points) on 16 vCPUs (AMD EPYC), summing to 1.8 min.", "r²SCAN single point with band energies, 2 runs (12 atoms, bands at 1 k-point): 10 s (45 k-points) and 11 s (48 k-points) on 4 vCPUs (AMD EPYC).", "HSE06 single point with band energies (12 atoms, 48 k-points, bands at 1 k-point): 79 s on 16 vCPUs (AMD EPYC).", "HSE06 single point, 3 runs (cell with vacuum): from 2.3 min (24 atoms, 6 k-points) to 4.5 min (36 atoms, 3 k-points) on 16 vCPUs (AMD EPYC), summing to 9.3 min.", "Together these used 7.6 vCPU-hours.", "These runs were for 3 cuts of its faces together."]}}